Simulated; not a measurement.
{"formula": "Rb2Sb2Se3S", "space_group": "P1", "property": "point defect", "of": {"defect": "interstitial H"}, "method": {"name": "r²SCAN+rVV10 supercell at one k-point, searched from several starting structures in PBEsol, corrected for its size, and set against HSE06's band edges", "program": "VASP 6.6.1, with our DFT code for the band edges and the permittivity, and pydefect 0.10.1 for the correction", "known_error": "Hydrogen's levels were 0.07 eV from measured ones on average in eight semiconductors; formation energies were 0.5 eV off for Schottky and Frenkel pairs, nearly all in halides, and a like calculation of neutral oxygen vacancies was 0.8 eV off."}, "notes": ["Charges from +1 to −1 were calculated, in a supercell of 48 atoms whose images lie 12.6 Å apart. There, at one mean-value k-point, away from Γ, VASP relaxed ten defect structures with PBEsol, and then, with r²SCAN+rVV10, the best at each charge that the defect held. A relaxation stops, often at its first step in the second functional, once it is predicted to gain under 4 meV more in the first or 8 meV in the second, and that gain is counted. One that runs out of steps may have up to 50 meV left. The size correction (after Kumagai and Oba) uses a static permittivity of 5 to 32 by axis.", "H₂ is taken as no richer than at 1000 K and 1 bar, and all else is at 0 K. Steam and hydrogen's other gaseous compounds are counted only as solids at 0 K, so in a crystal that hydrogen reduces easily the true formation energy is higher.", "Only its likeliest places were calculated, so a lower one may have been missed. Only the nearest neighbours are listed, so longer bonds may be left out.", "The remaining notes are on the crystal's structure and ground state.", "The gap in r²SCAN+rVV10 is typically 20 to 30% too narrow, by our tests."], "structure": {"cell": {"a": 6.63, "b": 6.794, "c": 7.117, "alpha": 113.72, "beta": 106.92, "gamma": 93.58}, "sites": [["Rb", "1a", 0, 0, 0], ["Rb", "1a", 0.3137, 0.7146, 0.4805], ["Sb", "1a", 0.5668, 0.44, 0.9929], ["Sb", "1a", 0.7319, 0.2567, 0.4662], ["Se", "1a", 0.3674, 0.2346, 0.5242], ["Se", "1a", 0.8017, 0.6285, 0.4579], ["Se", "1a", 0.9313, 0.4637, 0.9297], ["S", "1a", 0.5105, 0.0928, 0.0101]], "relaxed_in": "r²SCAN+rVV10", "starting_structure": "a calculated one from the Open Quantum Materials Database"}, "values": {"host_band_gap_eV": 2.14, "stable_charges": [1, -1], "transition_levels": [{"charges": "+1/-1", "above_valence_band_eV": 1.2, "below_conduction_band_eV": 0.95}], "formation_energy_with_fermi_level_at_valence_band_top_eV": {"+1": 0.1, "-1": 2.5}, "formation_energy_with_fermi_level_in_mid_gap_eV": 1.18, "growth_for_these_energies": {"favours_the_defect": "most", "chemical_potentials_from_elements_at_0_K_eV": {"H": -0.71}, "in_equilibrium_with": ["H₂ gas at 1000 K and 1 bar"]}}, "ground_state": {"method": "r²SCAN+rVV10", "program": "our DFT code", "energy_above_hull_meV_per_atom": 21, "magnetic_order": "none"}, "notes_on_the_results": {"notes": ["Aligned by the mean electrostatic potential, HSE06's valence-band top lies 0.22 eV below r²SCAN+rVV10's, and its conduction-band bottom 0.28 eV above r²SCAN+rVV10's, whose gap is 1.64 eV with the supercell's settings. These values leave out spin–orbit coupling, which narrows the ground state's gap by 0.05 eV. Unless it is said below, a deep level stays put while those edges move, so its depth changes by that edge's shift.", "The level (+1/−1) takes more than one electron at once (negative U), and there the charge 0 lies 0.17 eV higher with its electron self-trapped (and its self-interaction taken out).", "At a charge of +1, it has 1 S at 1.37 Å. At a charge of −1, it has 1 Sb at 1.78 Å, and one Se atom has moved 1.2 Å away from it.", "The following capture's numbers are only for information, and aren't settled, since one of its two states is never stable. At a charge of 0 the defect can capture a hole from the valence-band top, which frees 1.37 eV. The atoms then move, by 11.5 amu^½ Å in mass-weighted distance, and give 1.06 eV to phonons, so the emission peaks at 0.31 eV. Of that relaxation, 0.15 eV is the correction for the cell's size, mostly for the ions' polarisation beyond it. The motion and its forces are only those within the cell. By the forces that set off that motion, the phonons' mean energy is 15 meV, and so the Huang–Rhys factor is 69. That makes the band 0.30 eV wide at half its height in the cold, and 0.56 eV at 300 K. The two states' parabolas cross 0.02 eV up, which is the classical barrier to capture without light. Any error in HSE06's gap passes into these energies. This capture is at the level (+1/0), 1.37 eV above the valence-band top and 0.77 eV below the conduction-band bottom. That isn't among the levels above, since the state at a charge of 0 misses being stable by 0.17 eV where it comes nearest. In that state the electron traps itself. 38% of its orbital is on one Sb, with 31% in all on three Se nearby. The Sb's bond to S, of 2.52 Å, lengthens by 1.35 Å, and its 3 bonds to Se, of 2.54 to 2.89 Å, change by between −0.14 and +0.08 Å. The Sb moves 0.61 Å relative to those neighbours. A bond breaks between one S and one Sb, which part from 2.52 to 3.88 Å.", "With the Fermi level at the valence-band top, the formation energy is 1.48 eV at a charge of 0. By these runs that charge is never stable."]}, "run_times": {"this_property": ["Our DFT code, r²SCAN single point (8 atoms, 36 k-points): 9 s on 4 vCPUs (Intel Xeon).", "Our DFT code, r²SCAN single point (8 atoms, 150 k-points): 10 s on 16 vCPUs (Intel Xeon).", "Our DFT code, r²SCAN single point with band energies (8 atoms, 36 k-points, bands at 155 k-points): 17 s on 16 vCPUs (Intel Xeon).", "Our DFT code, r²SCAN single point with band energies, 4 runs (8 atoms): from 15 s (36 k-points, bands at 15 k-points) to 26 s (36 k-points, bands at 80 k-points) on 4 vCPUs (Intel Xeon), summing to 81 s.", "Our DFT code, HSE06 single point with band energies (8 atoms, 48 k-points, bands at 3 k-points): 3.4 min on 16 vCPUs (Intel Xeon).", "Our DFT code, r²SCAN DFPT Γ-point phonons, permittivity and Born charges with their ground state (8 atoms, 4×4×4 k-mesh, further k-points of its own for the field's response): 54 s on 16 vCPUs (AMD EPYC).", "pydefect, finite-size charge corrections, 13 runs: 1 to 2 s each on 4 vCPUs (AMD EPYC), summing to 22 s.", "Its runs, timed or not, include those on the perfect crystal, and any on an element, but not those behind its hull of competing phases."]}}